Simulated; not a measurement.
{"formula": "Sc4Sb3Se", "space_group": "Cmmm", "property": "relaxed structure and formation energy", "method": {"name": "r²SCAN", "program": "dft", "known_error": "On compounds other than oxides and halides in our tests, it missed measured formation enthalpies by 0.06 eV per atom and volumes by 1.6% on average. Its competing phases and elements may have used one too. Put on one zero, their energies agreed within 0.13 meV per atom in nine of ten, but about one magnetic run in fifty ended in another state."}, "notes": ["A learned potential took the relaxation's first steps, and DFT finished it. No distortion of lower symmetry was looked for, except any that an order of spins or orbitals brings, so the crystal may be unstable against one.", "The values with spin–orbit coupling rest on a further run, with no atom moved. All the others leave it out.", "The hull is built from a list of measured and predicted phases of these elements, in the same method. Most of those were relaxed by a learned potential and then loosely by DFT, which in a few left the potential's cell as it was.", "In our tests the cohesive energies of 22 transition metals missed by 0.4 eV per atom on average, and a compound carries its elements' errors in proportion.", "The states at the Fermi level are averaged over about 0.1 eV.", "A label such as Sc1 counts that element's sites, in the structure's order.", "Our list of phases has no other structure of this formula, so none was compared."], "values": {"formation_energy_eV_per_atom": -1.292, "energy_above_hull_meV_per_atom": 15, "cohesive_energy_eV_per_atom": 4.58, "band_gap_eV": 0.0, "states_at_fermi_level_per_eV_per_atom": 0.29, "unenhanced_sommerfeld_coefficient_mJ_per_K2_per_mol_of_atoms": 0.68, "density_g_per_cm3": 5.35, "volume_Å3_per_atom": 24.2, "magnetic_order": "none", "formation_energy_with_spin_orbit_eV_per_atom": -1.293, "band_gap_with_spin_orbit_eV": 0.0, "states_at_fermi_level_with_spin_orbit_per_eV_per_atom": 0.29, "dimensions_of_bonding": 3, "is_polar": false, "nearest_neighbours_Å": {"Sc–Se": 2.85, "Sc–Sb": 2.89}, "neighbours": {"Sc1": "2 Se at 2.86 Å and 4 Sb (2 at 2.89 and 2 at 2.93 Å)", "Sc2": "1 Se at 2.85 Å and 5 Sb (4 at 2.89 and 1 at 2.93 Å)", "Sb1": "6 Sc at 2.93 Å [octahedron]", "Sb2": "6 Sc at 2.89 Å [octahedron]", "Se": "6 Sc (2 at 2.85 and 4 at 2.86 Å) [SeSc₆ octahedron]"}, "lowest_mixture_of_other_formulas": [{"formula": "ScSb", "space_group": "Fm-3m", "share_of_atoms": 0.5, "formation_energy_eV_per_atom": -1.121, "structure_is_from": "the Materials Project"}, {"formula": "Sc2SbSe", "space_group": "Pnma", "share_of_atoms": 0.5, "formation_energy_eV_per_atom": -1.494, "structure_is_by_analogy": true}], "energy_above_that_mixture_meV_per_atom": 15}, "structure": {"cell": {"a": 8.191, "b": 11.557, "c": 4.09}, "sites": [["Sc", "4g", 0.2444, 0, 0], ["Sc", "4j", 0, 0.2464, 0.5], ["Sb", "2c", 0.5, 0, 0.5], ["Sb", "4e", 0.25, 0.25, 0], ["Se", "2d", 0, 0, 0.5]], "relaxed_in": "r²SCAN", "before_relaxation": {"source": "a calculated one from the Alexandria database", "space_group": "Cmmm", "cell": {"a": 8.197, "b": 11.571, "c": 4.095}, "sites": [["Sc", "4g", 0.2429, 0, 0], ["Sc", "4j", 0, 0.2456, 0.5], ["Sb", "2c", 0.5, 0, 0.5], ["Sb", "4e", 0.25, 0.25, 0], ["Se", "2d", 0, 0, 0.5]]}}, "notes_on_the_results": {"notes": ["The formation energy is relative to hcp Sc (ferromagnetic in r²SCAN, unlike the real metal; the moments lower it by about 40 meV per atom), rhombohedral Sb and trigonal Se.", "The relaxed crystal is itself among the listed phases, one from Alexandria.", "No lower state came from starting with parallel spins."]}, "run_times": {"relaxation_and_ground_state": ["The learned potential PET-MAD, first guess at the structure, which DFT may not use (8 atoms): 11 s on 4 vCPUs (AMD EPYC).", "r²SCAN single point, 5 runs (8 atoms): from 12 s (180 k-points, light settings) to 21 s (432 k-points) on 4 vCPUs (AMD EPYC), summing to 81 s.", "r²SCAN relaxation (8 atoms, 224 k-points, 4 steps): 6 s on 16 vCPUs (AMD EPYC).", "r²SCAN single point with band energies (8 atoms, 240 k-points, bands at 185 k-points): 6 s on 16 vCPUs (AMD EPYC).", "r²SCAN single point with density of states (8 atoms, 96 k-points, 768-point k-mesh for the density of states): 13 s on 4 vCPUs (AMD EPYC).", "r²SCAN+SOC single point with density of states (8 atoms, 96 k-points, 768-point k-mesh for the density of states): 17 s on 16 vCPUs (AMD EPYC).", "Together these used 15 vCPU-minutes."]}}